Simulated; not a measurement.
{"formula": "Ba6SbSe2I3", "space_group": "C2/m", "property": "Bader charges", "method": {"name": "r²SCAN+rVV10, with Bader's analysis of the density", "program": "our DFT code", "known_error": "In our tests on over 100 crystals, our DFT code's and VASP's mean charges of an element differed by 0.01 e in the median, and by about 0.3 e at most, in perchlorates, where our DFT code's match a calculation with all the electrons."}, "notes": ["A Bader charge is not an oxidation state: in a salt it's usually smaller, and in an alloy it also counts how the atoms share the space.", "Our own script averages the atoms' charges, and gives any maximum of the density on a bond between two like atoms of a non-metal or metalloid to those atoms.", "Electrons between the atoms, as in an electride, count as an atom's unless the density has a maximum there.", "The values leave out spin–orbit coupling."], "structure": {"cell": {"a": 8.338, "b": 14.45, "c": 8.53, "beta": 109.02}, "sites": [["Ba", "4i", 0.2685, 0, 0.7812], ["Ba", "8j", 0.2442, 0.1705, 0.2208], ["Sb", "2a", 0, 0, 0], ["Se", "4g", 0, 0.3329, 0], ["I", "2d", 0, 0.5, 0.5], ["I", "4h", 0, 0.1632, 0.5]], "relaxed_in": "r²SCAN+rVV10", "starting_structure": "a calculated one from the Alexandria database"}, "values": {"mean_charges_e": {"Ba": 1.29, "Sb": -1.92, "Se": -1.54, "I": -0.92}, "mean_basin_volumes_Å3": {"Ba": 30.6, "Sb": 56.5, "Se": 43.7, "I": 52.9}}, "ground_state": {"method": "r²SCAN+rVV10", "program": "our DFT code", "energy_above_hull_meV_per_atom": 0, "magnetic_order": "none"}, "run_times": {"this_property": ["Our DFT code, r²SCAN+rVV10 single point with Bader charges (12 atoms, 192 k-points): 44 s on 16 vCPUs (Intel Xeon)."]}}